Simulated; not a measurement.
{"formula": "Sr2TaMoO6", "space_group": "I4/m", "property": "refractive index and optical absorption", "method": {"name": "r²SCAN+U by independent particles, moved to HSE06's gap, without excitons, local fields, phonons or spin–orbit coupling", "program": "dft", "known_error": "We have no test on magnets, and in our tests on 54 other crystals with direct gaps over 1.2 eV, it missed the refractive index measured below the gap by 3% on average."}, "notes": ["In a magnet one shift for all transitions is crude, and those within an ion's own shell, which colour many such crystals, are missing.", "Spin–orbit coupling, which is left out, may change the gap and this spectrum.", "The onsets share the error of HSE06's gap. In our one test on a magnet of a 4d or 5d metal HSE06's gap was about 2 eV wider than the measured one, and in 44 magnetic insulators of 3d metals it missed by 0.7 eV on average.", "The remaining notes are on the crystal's structure and ground state.", "The gap in r²SCAN+U may be too narrow, but a U on Mo or W can also open a gap in a crystal that is really a metal.", "r²SCAN+U can choose the wrong magnetic order, or give one to a crystal that really has none."], "caution": "Some of these results are doubtful; see the notes after them.", "structure": {"cell": {"a": 5.674, "c": 8.161}, "sites": [["Sr", "4d", 0, 0.5, 0.25], ["Ta", "2a", 0, 0, 0], ["Mo", "2b", 0, 0, 0.5], ["O", "4e", 0, 0, 0.2428], ["O", "8h", 0.194, 0.2902, 0]], "relaxed_in": "r²SCAN+U (U = 2.7 eV on Mo)", "starting_structure": "a calculated one, made by putting other elements into a structure from the Materials Project or the Crystallography Open Database and relaxing it with the learned potential PET-OMat"}, "values": {"refractive_index_at_long_wavelengths": 2.26, "electronic_permittivity": 5.11, "refractive_index_at_589_nm": 2.42, "refractive_index_at_589_nm_by_polarisation": {"across c": 2.39, "along c": 2.48}, "birefringence_at_long_wavelengths": 0.057, "birefringence_at_589_nm": 0.095, "abbe_number": null, "onset_of_direct_absorption_at_1_per_μm_eV": 2.93, "onset_above_band_gap_eV": 0.92, "onset_of_direct_absorption_at_10_per_μm_eV": 3.04, "direct_absorption_at_589_nm_per_μm": 0, "efficiency_of_an_ideal_solar_cell_0.5_μm_thick_by_direct_absorption_percent": 4.0}, "ground_state": {"method": "r²SCAN+U", "program": "dft", "energy_above_hull_meV_per_atom": 0, "magnetic_order": "antiferromagnetic"}, "notes_on_the_results": {"notes": ["Every transition is moved down by 0.27 eV, which makes the least direct gap 2.37 eV, as in HSE06. The band gap in HSE06 is 2.01 eV, and without phonons nothing is absorbed between the two.", "The transition across r²SCAN+U's least direct gap is weak: its Kane energy 2|p|²/m is 0.03 eV, as a mean over polarisations (0.04 across c and 0.00 along c). That is summed over the 2 transitions within about 0.03 eV of the lowest. The first transition at that point whose mean Kane energy is 1 eV or more lies 0.68 eV higher.", "Direct absorption that is under 1 per μm, but can still matter in a thick piece, begins at the least direct gap of 2.37 eV.", "The polarisations' onsets lie close together: their spread, from where one reaches 1 per μm to where all do, is 0.07 eV.", "Up to 9 eV, the mean ε₂, smoothed, has peaks of 7.2 at 3.2 eV, 6.5 at 5.8 eV, 5.4 at 6.6 eV and 5.6 at 8.5 eV.", "The mean index rises by 0.1943 from 656 to 486 nm, for an Abbe number of 7.3, which doesn't count, since the crystal absorbs at or near those wavelengths.", "Sunlight (AM1.5G) offers 14.4 mA/cm² above the band gap of 2.01 eV, of which a film 500 nm thick on a mirror, with no reflection at its front, absorbs 2.6 by direct transitions. With only the radiative loss of a perfect absorber with that gap, a film's efficiency would be 4.0%. With so indirect a gap a real film also absorbs with a phonon's help, as silicon does, and could be far more efficient.", "HSE06 can hold up moments and open a false gap in a compound of a 4d or 5d metal that is really a metal, as many ruthenates and molybdates are.", "The remaining notes are on the crystal's structure and ground state.", "The lowest calculated mixture of competing phases rests on the fitted energy of Mo, with which that metal's compounds are usually off by 0.1 eV for each of its atoms, and seldom by over 0.3. Alloys and other metal-rich compounds of Mo are left out in r²SCAN+U, and one of them might lower the mixture."]}, "run_times": {"this_property": ["HSE06 single point with band energies (20 atoms, 32 k-points, bands at 1 k-point, spin-polarised): 37 s on 16 vCPUs (AMD EPYC).", "PBEsol+U single point (20 atoms, 18 k-points, spin-polarised): 8 s on 4 vCPUs (AMD EPYC).", "HSE06 single point (20 atoms, 32 k-points, spin-polarised): 1.8 min on 16 vCPUs (AMD EPYC).", "r²SCAN+U single point with independent-particle optics, 2 runs (20 atoms, 150 k-points, spin-polarised): 33 s (1 k-point for the optics, 71 empty bands) and 9.5 min (98 empty bands) on 16 vCPUs (AMD EPYC).", "Together these used 3.4 vCPU-hours."]}}